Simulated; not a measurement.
{"formula": "Sr2BiAlTe5", "space_group": "Cmc2_1", "property": "refractive index and optical absorption", "method": {"name": "r²SCAN with spin–orbit coupling, by independent particles, with the shift that would give HSE06's gap without the coupling, and without excitons, local fields or phonons", "program": "dft", "known_error": "In our tests it missed 15 measured gaps of compounds of Tl, Pb or Bi by 0.4 eV on average, mostly too low, and eight refractive indices were 4% too high."}, "notes": ["Each transition is smeared by 0.1 eV, which limits how well an onset is placed.", "The remaining notes are on the crystal's structure and ground state.", "Without spin–orbit coupling, the gap in r²SCAN+rVV10 of a compound of Pb, Bi or Po can be far wider than the real one, as it is in PbTe and Bi₂Te₃.", "With spin–orbit coupling a gap in r²SCAN+rVV10 is usually too narrow, so it needn't be nearer the real one than the gap without."], "values": {"refractive_index_at_long_wavelengths": 3.22, "electronic_permittivity": 10.4, "refractive_index_at_589_nm": 3.54, "refractive_index_at_589_nm_by_polarisation": {"along a": 3.19, "along b": 3.73, "along c": 3.71}, "birefringence_at_long_wavelengths": 0.15, "birefringence_at_589_nm": 0.542, "abbe_number": null, "onset_of_direct_absorption_at_1_per_μm_eV": 1.44, "onset_above_band_gap_eV": 0.16, "onset_of_direct_absorption_at_10_per_μm_eV": 1.66, "direct_absorption_at_589_nm_per_μm": 22, "efficiency_of_an_ideal_solar_cell_0.5_μm_thick_by_direct_absorption_percent": 28.2}, "structure": {"cell": {"a": 4.393, "b": 19.817, "c": 13.879}, "sites": [["Sr", "4a", 0, 0.1132, 0], ["Sr", "4a", 0, 0.1248, 0.356], ["Bi", "4a", 0, 0.2058, 0.6531], ["Al", "4a", 0, 0.4417, 0.2587], ["Te", "4a", 0, 0.0371, 0.6514], ["Te", "4a", 0, 0.2856, 0.9996], ["Te", "4a", 0, 0.3151, 0.3192], ["Te", "4a", 0, 0.3555, 0.6765], ["Te", "4a", 0, 0.4943, 0.9198]], "relaxed_in": "r²SCAN+rVV10", "starting_structure": "a calculated one from the Alexandria database"}, "ground_state": {"method": "r²SCAN+rVV10", "program": "dft", "energy_above_hull_meV_per_atom": 17, "magnetic_order": "none"}, "notes_on_the_results": {"notes": ["Every transition is moved up by 0.25 eV, which without the coupling would make the least direct gap 1.86 eV, as in HSE06. The coupling narrows r²SCAN's least direct gap by 0.43 eV, to 1.18 eV, which the shift makes 1.44 eV. It narrows r²SCAN's band gap by 0.47 eV, and the same change turns the 1.76 eV in HSE06 into 1.28 eV.", "The polarisations' onsets lie close together: their spread, from where one reaches 1 per μm to where all do, is 0.02 eV.", "Up to 8 eV, the mean ε₂, smoothed by 0.1 eV, has a peak of 11 at 3.6 eV.", "Light of 589 nm lies above the direct gap, so the index there is the real part of a complex one, which we haven't tested and which can change fast with the wavelength. The mean index doesn't rise from 656 nm to 486, where it is 3.81 and 3.30, so it has no Abbe number.", "Sunlight (AM1.5G) offers 36.3 mA/cm² above the band gap of 1.28 eV, of which a film 500 nm thick on a mirror, with no reflection at its front, absorbs 31.2 by direct transitions. With only the radiative loss of a perfect absorber with that gap, a film's efficiency would be 28.2%.", "Without the coupling, by the same functional and shift, absorption would reach 1 per μm at 2.01 eV, which is 0.25 eV above its band gap of 1.76 eV; the spread between polarisations would be 0.14 eV; at 589 nm the absorption would be 1.8 per μm and the index 3.89; a film's efficiency would be 20.0%."]}, "run_times": {"this_property": ["r²SCAN single point, 2 runs (18 atoms): 25 s (20 k-points) and 55 s (80 k-points) on 4 vCPUs (AMD EPYC).", "r²SCAN single point with band energies, 2 runs (18 atoms, 20 k-points): 17 s (bands at 21 k-points) and 29 s (bands at 54 k-points) on 16 vCPUs (AMD EPYC).", "HSE06 single point with band energies (18 atoms, 20 k-points, bands at 5 k-points): 39 s on 32 vCPUs (AMD EPYC).", "r²SCAN+SOC single point with band energies (18 atoms, 20 k-points, with a search for the band edges over many further k-points): 72 s on 16 vCPUs (AMD EPYC).", "r²SCAN+SOC single point with independent-particle optics (18 atoms, 20 k-points, 540-point k-mesh for the optics, 484 bands): 16 min on 16 vCPUs (AMD EPYC).", "r²SCAN single point with independent-particle optics (18 atoms, 20 k-points, 540-point k-mesh for the optics, 242 bands): 3.1 min on 16 vCPUs (AMD EPYC).", "r²SCAN single point with independent-particle optics (18 atoms, 40 k-points, 20-point k-mesh for the optics, 242 bands, k·p interpolation between the k-points): 3.8 min on 4 vCPUs (AMD EPYC).", "Together these used 6.3 vCPU-hours."]}}